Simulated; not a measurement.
{"formula": "Sc3AlC4", "space_group": "Immm", "property": "relaxed structure and formation energy", "method": {"name": "r²SCAN", "program": "dft", "known_error": "On alloys and other crystals with few anions or none in our tests, it missed measured formation enthalpies by 0.05 eV per atom and volumes by 1.5% on average. Its competing phases and elements may have used one too. Put on one zero, their energies agreed within 0.13 meV per atom in nine of ten, but about one magnetic run in fifty ended in another state."}, "notes": ["A learned potential took the relaxation's first steps, and DFT finished it. No distortion of lower symmetry was looked for, except any that an order of spins or orbitals brings, so the crystal may be unstable against one.", "The hull is built from a list of measured and predicted phases of these elements, in the same method. Most of those were relaxed by a learned potential and then loosely by DFT, which in a few left the potential's cell as it was.", "In our tests the cohesive energies of 22 transition metals missed by 0.4 eV per atom on average, and a compound carries its elements' errors in proportion.", "The states at the Fermi level are averaged over about 0.1 eV.", "A label such as Sc1 counts that element's sites, in the structure's order.", "The formation energy is relative to hcp Sc (ferromagnetic in r²SCAN, unlike the real metal; the moments lower that metal by about 40 meV per Sc atom), fcc Al and graphite.", "Our list of phases has no other structure of this formula, so none was compared."], "values": {"formation_energy_eV_per_atom": -0.566, "energy_above_hull_meV_per_atom": 13, "cohesive_energy_eV_per_atom": 6.33, "band_gap_eV": 0.0, "states_at_fermi_level_per_eV_per_atom": 0.22, "unenhanced_sommerfeld_coefficient_mJ_per_K2_per_mol_of_atoms": 0.51, "density_g_per_cm3": 3.77, "volume_Å3_per_atom": 11.56, "magnetic_order": "none", "dimensions_of_bonding": 3, "is_polar": false, "nearest_neighbours_Å": {"C–C": 1.45, "Al–C": 2.14, "Sc–C": 2.33}, "neighbours": {"Sc1": "8 C at 2.42 Å, 4 Al at 2.81 Å and 6 Sc (4 at 3.18 and 2 at 3.46 Å)", "Sc2": "6 C (2 at 2.33 and 4 at 2.40 Å), 2 Al at 2.86 Å and 8 Sc (4 at 3.17, 2 at 3.18 and 2 at 3.46 Å)", "Al": "4 C at 2.14 Å and 8 Sc (4 at 2.81 and 4 at 2.86 Å)", "C": "1 C at 1.45 Å, 1 Al at 2.14 Å and 5 Sc (1 at 2.33, 2 at 2.40 and 2 at 2.42 Å)"}, "shortest_distances_of_other_pairs_Å": {"Al–Al": 3.46}, "lowest_mixture_of_other_formulas": [{"formula": "Sc15C19", "space_group": "P4/mnc", "share_of_atoms": 0.548, "formation_energy_eV_per_atom": -0.563, "structure_is_from": "the Materials Project"}, {"formula": "Sc2Al2C3", "space_group": "R-3m", "share_of_atoms": 0.438, "formation_energy_eV_per_atom": -0.597, "structure_is_from": "our own calculations"}, {"formula": "Sc4C3", "space_group": "I-43d", "share_of_atoms": 0.014, "formation_energy_eV_per_atom": -0.641, "structure_is_from": "the Materials Project"}], "energy_above_that_mixture_meV_per_atom": 13}, "structure": {"cell": {"a": 3.456, "b": 4.438, "c": 12.057}, "sites": [["Sc", "2a", 0, 0, 0], ["Sc", "4j", 0.5, 0, 0.3107], ["Al", "2c", 0.5, 0.5, 0], ["C", "8l", 0, 0.3362, 0.3731]], "relaxed_in": "r²SCAN", "before_relaxation": {"source": "a calculated one, made by putting other elements into a structure from the Materials Project or the Crystallography Open Database and relaxing it with the learned potential PET-OMat", "space_group": "Immm", "cell": {"a": 3.419, "b": 4.489, "c": 12.187}, "sites": [["Sc", "2a", 0, 0, 0], ["Sc", "4j", 0.5, 0, 0.3102], ["Al", "2c", 0.5, 0.5, 0], ["C", "8l", 0, 0.3368, 0.3722]]}}, "notes_on_the_results": {"notes": ["Through its 8 C, Sc1 shares faces with 2 Sc, edges with 8 Sc and 4 Al, and corners with 8 Sc. Through its 6 C, Sc2 shares edges with 10 Sc and 2 Al, and corners with 4 Sc (Sc–C–Sc 154°) and 2 Al. Through its 4 C, Al shares edges with 8 Sc, and corners with 4 Sc.", "No lower state came from starting with parallel spins.", "Its electrons could fill whole bands, but these overlap the next by at least 1.08 eV."]}, "run_times": {"relaxation_and_ground_state": ["The learned potential PET-MAD, first guess at the structure, which DFT may not use (8 atoms): 10 s on 4 vCPUs (Intel Xeon).", "r²SCAN single point, 5 runs (8 atoms): from 8 s (320 k-points, light settings) to 15 s (960 k-points) on 4 vCPUs (AMD EPYC), summing to 54 s.", "r²SCAN relaxation (8 atoms, 405 k-points, 7 steps): 7 s on 16 vCPUs (AMD EPYC).", "r²SCAN single point with band energies (8 atoms, 480 k-points, bands at 408 k-points): 8 s on 16 vCPUs (AMD EPYC).", "Together these used 8.3 vCPU-minutes."]}}